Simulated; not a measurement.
{"formula": "InSbSe", "space_group": "Pm", "property": "point defect", "of": {"defect": "F on Se's site", "site": ["Se", "1b", 0.0806, 0.5, 0.8069]}, "method": {"name": "HSE06 supercell at one k-point, with the atoms held where r²SCAN+rVV10 left them after a search in PBEsol, and corrected for its size", "program": "VASP 6.6.1, with our DFT code for the band gap and the permittivities, and pydefect 0.10.1 for the correction", "known_error": "Twenty donors' levels were 0.13 eV from measured ones on average, but the eight deeper than 0.1 eV were 0.3 off and the worst 1.2."}, "notes": ["Charges from +1 to −1 were calculated, in a supercell of 48 atoms whose images lie 11.8 Å apart. There, at one mean-value k-point, away from Γ, VASP relaxed eleven defect structures with PBEsol, and then, with r²SCAN+rVV10, the best at each charge that the defect held. A relaxation stops, often at its first step in the second functional, once it is predicted to gain under 4 meV more in the first or 8 meV in the second, and that gain is counted. One that runs out of steps may have up to 50 meV left. The size correction (after Kumagai and Oba) uses a static permittivity of 8.3 to 11.6 by axis. Of two sites it is on the one that is lowest at a charge of +1, by 0.07 eV in PBEsol. Its other charges were started only there, and on another site its levels may differ.", "Only the nearest neighbours are listed, so longer bonds may be left out.", "The remaining notes are on the crystal's structure and ground state.", "Without spin–orbit coupling, a narrow gap in r²SCAN+rVV10 of a compound of Sb, Te, Hg or Tl can be too wide as well as too narrow."], "values": {"host_band_gap_eV": 1.36, "stable_charges": [1, -1], "transition_levels": [{"charges": "+1/-1", "above_valence_band_eV": 0.98, "below_conduction_band_eV": 0.38}]}, "structure": {"cell": {"a": 6.799, "b": 4.072, "c": 7.56, "beta": 106.9}, "sites": [["In", "1a", 0, 0, 0], ["In", "1b", 0.4662, 0.5, 0.0224], ["Sb", "1a", 0.2002, 0, 0.3854], ["Sb", "1b", 0.4986, 0.5, 0.401], ["Se", "1a", 0.5966, 0, 0.864], ["Se", "1b", 0.0806, 0.5, 0.8069]], "relaxed_in": "r²SCAN+rVV10", "starting_structure": "a calculated one from the Alexandria database"}, "ground_state": {"method": "r²SCAN+rVV10", "program": "our DFT code", "energy_above_hull_meV_per_atom": 29, "magnetic_order": "none"}, "notes_on_the_results": {"notes": ["VASP then ran HSE06 on three of the defect's structures and on the perfect cell, with the atoms held. Those are the states that were stable in r²SCAN or might become so, and the hybrid hasn't tested any other charge. The valence-band top is the perfect cell's highest level, moved by r²SCAN's step from its k-point to the true top, and the gap of 1.4 eV is HSE06's by our DFT code. These values leave out spin–orbit coupling, which narrows the ground state's gap by 0.03 eV.", "As the Fermi level rises through the gap, the defect's charge goes from +1 to −1. (+1/−1) lies 0.98 eV above the valence-band top and 0.38 eV below the conduction-band bottom. It takes more than one electron at once (negative U), and there the charge 0 lies 0.17 eV higher.", "Counting from the valence-band top, the study from r²SCAN+rVV10's energies, in the same gap, has (+1/−1) at 0.86 eV.", "At a charge of +1, it has 3 In at 2.35 Å, where Se had 3 In at 2.65 Å, and lies 1.0 Å off the site. At a charge of −1, it has 2 In at 2.17 to 2.26 Å, where Se had 3 In at 2.65 Å (of which 1 In is now 3.21 Å away), and lies 1.0 Å off the site."]}, "run_times": {"this_property": ["Our DFT code, r²SCAN single point, 2 runs (6 atoms): 9 s (50 k-points) and 12 s (200 k-points) on 4 vCPUs (AMD EPYC).", "Our DFT code, r²SCAN single point with band energies, 3 runs (6 atoms): from 7 s (96 k-points, bands at 4 k-points) to 22 s (50 k-points, bands at 103 k-points) on 4 vCPUs (AMD EPYC), summing to 37 s.", "Our DFT code, HSE06 single point with band energies (6 atoms, 80 k-points, bands at 5 k-points): 2.5 min on 16 vCPUs (Intel Xeon).", "Our DFT code, r²SCAN DFPT Γ-point phonons, permittivity and Born charges with their ground state (6 atoms, 120 k-points, further k-points of its own for the field's response): 2.1 min on 16 vCPUs (AMD EPYC).", "pydefect, finite-size charge corrections, 12 runs: 2 to 3 s each on 4 vCPUs (Intel Xeon), summing to 25 s.", "Its runs, timed or not, include those on the perfect crystal, and the semilocal search for the defect's structures."]}}